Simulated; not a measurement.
{"formula": "Rb2LiVF6", "space_group": "Fm-3m", "property": "magnetocrystalline anisotropy and orbital moments", "method": {"name": "r²SCAN with spin–orbit coupling, by second variation with a local stand-in for r²SCAN's exchange–correlation kernel in the spins' response", "program": "dft", "known_error": "Our tests hardly cover such a crystal, and so don't give its error."}, "notes": ["These values belong to the calculated collinear order, which may well not be the real one, and another order would have others.", "The finest k-mesh has 512 points, with 85 empty bands and a smearing of 0.05 eV.", "By its cubic symmetry the crystal has no anisotropy of second order.", "The remaining notes are on the crystal's structure and ground state.", "In our tests on five chlorides and bromides, the gap in r²SCAN with a U was up to 1.5 eV too narrow. We have tested no fluoride, whose gap may be several eV too narrow.", "r²SCAN+U can choose the wrong magnetic order, or give one to a crystal that really has none."], "caution": "Some of these results are doubtful; see the notes after them.", "values": {"anisotropy_constant_MJ_per_m3": null}, "structure": {"cell": {"a": 8.202}, "sites": [["Rb", "8c", 0.25, 0.25, 0.25], ["Li", "4a", 0, 0, 0], ["V", "4b", 0.5, 0.5, 0.5], ["F", "24e", 0.2612, 0, 0]], "relaxed_in": "r²SCAN+U (U = 1 eV on V)", "starting_structure": "a calculated one from the Materials Project"}, "ground_state": {"method": "r²SCAN+U", "program": "dft", "energy_above_hull_meV_per_atom": 0, "magnetic_order": "ferromagnetic", "kind_of_order_is_decided_in_this_method": false}, "notes_on_the_results": {"notes": ["The cell in which it was calculated lacks the crystal's cubic symmetry, so the constant below is only that cell's error, and isn't given as a value.", "These values may be far off, even in sign, since it is an insulator whose V has 2 of one spin's d orbitals, and none of the other's, over 80% full.", "Spin–orbit coupling is added to the collinear state by second variation. In r²SCAN the spin moments within atomic spheres are V 1.54 μB. This calculation leaves out the U, so its moments and gap differ from the ground state's. The net spin moment gives μ₀M = 0.17 T. Without spin–orbit coupling, and on a rough k-mesh, the gap is about 1.0 eV.", "The spins come out lying in the plane at right angles to [111]. Along [111] they cost 0.109 meV per magnetic atom more, so K = −0.126 MJ/m³. In our tests on insulators semilocal functionals have missed by as much as this K, so which direction is easiest is in some doubt.", "In meV per magnetic atom, the energy along [1 −1 0] less that along [111] is made of −0.108 from spin–orbit coupling in second variation and +0.000 from the dipolar fields of every atom's moment, an anion's too (without a sample's shape). Half the change in each element's spin–orbit energy is Rb +0.001, Li +0.000, V −0.096, F −0.013. That splits what two elements cause together equally between them, and would add up to the first part if second order were exact.", "Orbital moments within atomic spheres, in second variation, with the spins along [111] and then along [1 −1 0], and positive where parallel to the atom's spin: V −0.025 and −0.039 μB.", "The anisotropy field 2|K|/M would be 1.87 T, but no field, magnetic hardness or energy product is given as a value where μ₀M is under 0.2 T.", "The remaining notes are on the crystal's structure and ground state.", "The magnetic order is undecided, since the lowest states are too close to rank with confidence.", "The gap depends on the order: in r²SCAN+U and on the same k-points, another state, with opposed spins and no net moment, has a gap that is 0.08 eV wider."]}, "run_times": {"this_property": ["r²SCAN single point with force-theorem magnetic anisotropy, 2 runs (10 atoms, 4×4×4 k-mesh, spin-polarised): 26 s and 94 s (8×8×8 k-mesh for the non-self-consistent bands) on 4 vCPUs (Intel Xeon).", "pymatgen, Ewald sums of magnetic dipoles: 1 s on 4 vCPUs (AMD EPYC).", "Together these used 8.1 vCPU-minutes."]}}